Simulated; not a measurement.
{"formula": "Lu6FeSb2", "space_group": "P-62m", "property": "magnetocrystalline anisotropy and orbital moments", "method": {"name": "r²SCAN with spin–orbit coupling, in the projected form, by second variation, summed by tetrahedra", "program": "dft", "known_error": "On 20 ferromagnetic metals in our tests, given their measured structures and orders, it had the measured easy direction for 16 and the anisotropy constant within a factor of two for 10, but another order can reverse its sign. r²SCAN has no unique form for spins that can tilt. On 60 random magnets with small cells, in the DFT code but with smearing, older PAW data and coarser k-meshes, the spin–orbit part in its multicollinear form, which we trust less, differed from the projected form's by a median of 21%, and had the other sign for 6. In the projected form, second variation came within 10% of self-consistent runs for 56 of the 58 of those that had both."}, "notes": ["The anisotropy is for 0 K, and includes the dipolar energy. We haven't tested the orbital moments against measurements.", "An element's sites are numbered as they come in the structure.", "The remaining notes are on the crystal's structure and ground state.", "r²SCAN can give a metal moments that are too large, or that the real one lacks, and can choose the wrong order."], "structure": {"cell": {"a": 7.979, "c": 4.09}, "sites": [["Lu", "3f", 0.3934, 0, 0], ["Lu", "3g", 0.7625, 0, 0.5], ["Fe", "1a", 0, 0, 0], ["Sb", "2d", "1/3", "2/3", 0.5]], "relaxed_in": "r²SCAN", "starting_structure": "a measured one from the Crystallography Open Database"}, "values": {"anisotropy_constant_MJ_per_m3": 0.73, "anisotropy_energy_meV_per_magnetic_atom": 1.0, "easy_axis": "c", "direction_is_clear_of_the_k_point_error": true, "orbital_moments_μB": {"spins along c": {"Lu1": -0.018, "Lu2": -0.019, "Fe": 0.035}, "spins along a": {"Lu1": -0.001, "Lu2": -0.021, "Fe": 0.045}}}, "ground_state": {"method": "r²SCAN", "program": "dft", "energy_above_hull_meV_per_atom": 0, "magnetic_order": "ferromagnetic"}, "notes_on_the_results": {"notes": ["Spin–orbit coupling is added to the collinear state by second variation. In r²SCAN the spin moments within atomic spheres are Lu1 −0.05, Lu2 −0.14, Fe 2.42 μB.", "The easy axis is c. Spins at right angles to it, along a, cost 1.03 meV per magnetic atom more, so K = 0.73 MJ/m³, to within about 0.10 from the k-points and how they are summed.", "In meV per magnetic atom, the energy along a less that along c is made of +0.89 from spin–orbit coupling in second variation with smearing, +0.14 from removing the smearing and +0.00 from the dipolar fields between the atoms (without a sample's shape). Half the change in each element's spin–orbit energy is Lu +1.06, Fe −0.33, Sb +0.06. That splits what two elements cause together equally between them, and would add up to the first part if second order were exact.", "Orbital moments are means over a site's atoms, projected on orthogonalised (Löwdin) atomic orbitals, in second variation, and positive where parallel to the atom's spin.", "The dipolar part is summed over the spin density of the run without spin–orbit coupling. It leaves out each atom's field on itself, taking an atom to be all the points that lie nearest to it. With touching spheres as the atoms, it would be −0.01 meV per magnetic atom, in place of +0.00.", "In its projected form, r²SCAN sees the spin density only along the direction that is being tested, so a tilt of the spins away from that direction has no exchange field.", "The finest k-mesh has 1,800 points. The directions' energies are summed on it by tetrahedra, which have no smearing but converge more slowly with the k-mesh. The density, the spin and orbital moments and the elements' shares have a Gaussian smearing of 0.1 eV. The PAW data and the cutoff, of 561 eV, are the defaults of the DFT code."]}, "run_times": {"this_property": ["r²SCAN single point (9 atoms, 225 k-points, spin-polarised): 56 s on 4 vCPUs (Intel Xeon).", "NumPy and SciPy, dipolar sum over the spin density: 7 s on 4 vCPUs (Intel Xeon).", "r²SCAN single point with force-theorem magnetic anisotropy, continued from the converged state (9 atoms, 225 k-points, 1,800-point k-mesh for the non-self-consistent bands, spin-polarised): 7.1 min on 4 vCPUs (Intel Xeon).", "Together these used 33 vCPU-minutes."]}}